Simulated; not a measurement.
{"formula": "LiTl2SnBr6", "space_group": "P2_1/c", "property": "Bader charges", "method": {"name": "r²SCAN+rVV10, with Bader's analysis of the density", "program": "our DFT code", "known_error": "In our tests on over 100 crystals, our DFT code's and VASP's mean charges of an element differed by 0.01 e in the median, and by about 0.3 e at most, in perchlorates, where our DFT code's match a calculation with all the electrons."}, "notes": ["A Bader charge is not an oxidation state: in a salt it's usually smaller, and in an alloy it also counts how the atoms share the space.", "Our own script averages the atoms' charges, and gives any maximum of the density on a bond between two like atoms of a non-metal or metalloid to those atoms.", "The values leave out spin–orbit coupling.", "The remaining notes are on the crystal's structure and ground state.", "r²SCAN+rVV10 can choose the wrong magnetic order, or give one to a crystal that really has none."], "caution": "The crystal's structure or ground state is in some doubt; see the notes after the results.", "structure": {"cell": {"a": 7.272, "b": 7.724, "c": 12.903, "beta": 123.94}, "sites": [["Li", "2a", 0, 0, 0], ["Tl", "4e", 0.2213, 0.0803, 0.7499], ["Sn", "2d", 0.5, 0, 0.5], ["Br", "4e", 0.148, 0.196, 0.4615], ["Br", "4e", 0.2729, 0.693, 0.465], ["Br", "4e", 0.3258, 0.0024, 0.2466]], "relaxed_in": "r²SCAN+rVV10", "starting_structure": "a calculated one from the Alexandria database"}, "values": {"mean_charges_e": {"Li": 0.91, "Tl": 0.72, "Sn": 1.45, "Br": -0.63}, "mean_basin_volumes_Å3": {"Li": 3.9, "Tl": 31.2, "Sn": 18.2, "Br": 36.0}}, "ground_state": {"method": "r²SCAN+rVV10", "program": "our DFT code", "energy_above_hull_meV_per_atom": 60, "magnetic_order": "antiferromagnetic"}, "notes_on_the_results": {"notes": ["The remaining notes are on the crystal's structure and ground state.", "In r²SCAN+rVV10, a gap as narrow as this crystal's is often half the real one, or less."]}, "run_times": {"this_property": ["Our DFT code, r²SCAN+rVV10 single point with Bader charges (20 atoms, 150 k-points, spin-polarised): 3.0 min on 16 vCPUs (Intel Xeon)."]}}